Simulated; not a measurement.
{"formula": "NaLiLu2F8", "space_group": "Cmcm", "property": "spin–orbit splittings at the band edges", "method": {"name": "r²SCAN with spin–orbit coupling", "program": "dft", "known_error": "In our tests on 11 semiconductors with no atom heavier than tellurium, r²SCAN's split-off energies were typically 5% under the measured ones (in Carrier and Wei, arXiv:cond-mat/0403409), while its gaps are usually too narrow, and its spin splittings have had only one test against measurement (Sakano et al., arXiv:1205.3005)."}, "notes": ["The bands, and so the gap, were made self-consistent with spin–orbit coupling, with no atom moved.", "The crystal has an inversion, which with time reversal keeps every level twofold, so no band's spins are split.", "r²SCAN puts lutetium's filled 4f level too high, so it may form the valence top here or mix into it, where a real crystal's doesn't.", "The remaining notes are on the crystal's structure and ground state.", "r²SCAN puts Lu's filled 4f levels above fluorine's 2p band, so a fluoride's gap can be too narrow in r²SCAN. In our tests two Lu fluorides' gaps lay 1.2 to 1.3 eV under those with Y in place of Lu, against 0.2 to 0.3 in HSE06.", "The gap of a halide in r²SCAN is typically 25 to 35% too narrow, by our tests."], "structure": {"cell": {"a": 10.294, "b": 8.167, "c": 6.913}, "sites": [["Na", "4c", 0, 0.3418, 0.25], ["Li", "4a", 0, 0, 0], ["Lu", "8g", 0.1869, 0.7372, 0.25], ["F", "4c", 0, 0.6103, 0.25], ["F", "4c", 0, 0.9135, 0.25], ["F", "8g", 0.2193, 0.4737, 0.25], ["F", "16h", 0.1378, 0.2012, 0.0508]], "relaxed_in": "r²SCAN", "starting_structure": "a calculated one from the Alexandria database"}, "values": {"r²SCAN_gap_without_the_coupling_eV": 7.46, "r²SCAN_gap_with_the_coupling_eV": 6.84, "valence_top_at": "Γ", "conduction_bottom_at": "Γ", "valence_spin_splitting_meV": 0, "valence_spin_splitting_coefficient_α_eV_Å": 0, "conduction_spin_splitting_meV": 0, "conduction_spin_splitting_coefficient_α_eV_Å": 0}, "ground_state": {"method": "r²SCAN", "program": "dft", "energy_above_hull_meV_per_atom": 9, "magnetic_order": "none"}, "notes_on_the_results": {"notes": ["Without the coupling, neither edge is a threefold level that lies clear of the other bands, so no split-off energy is given."]}, "run_times": {"this_property": ["r²SCAN+SOC single point with band energies (24 atoms, 36 k-points, with a search for the band edges over many further k-points): 23 s on 16 vCPUs (Intel Xeon)."]}}